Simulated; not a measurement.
{"formula": "Ti3Ag2", "space_group": "I4/mmm", "property": "plasma frequency and Fermi velocity", "method": {"name": "r²SCAN", "program": "The DFT code and BoltzTraP2 26.3.1", "known_error": "In our tests on 28 metals, its plasma frequencies missed the measured ones by 13% in the median and were mostly too high, most of all in the magnets Fe and FeSn, at 1.7 and 2.6 times the measured."}, "notes": ["BoltzTraP2 interpolated the bands from 523 irreducible k-points. The sums over the Fermi surface are at 300 K, without spin–orbit coupling. The plasma frequency is Drude's, unscreened. All electrons are taken to have one mean free path λ, which isn't calculated. Correlations that make electrons heavier are left out.", "These are the figures of the magnetic order that is given, and can change much with that order.", "The remaining notes are on the crystal's structure and ground state.", "r²SCAN can give a metal moments that are too large, or that the real one lacks, and can choose the wrong order."], "caution": "Some of these results are doubtful; see the notes after them.", "values": {"plasma_frequency_eV": 2.3, "rms_fermi_velocity_1e5_m_per_s": 2.17, "resistivity_times_mean_free_path_1e-16_ohm_m2": 22.6, "lowest_plasma_frequency_eV": 1.9, "highest_plasma_frequency_eV": 2.47, "resistivity_times_mean_free_path_along_best_axis_1e-16_ohm_m2": 20.0, "resistivity_times_mean_free_path_along_worst_axis_1e-16_ohm_m2": 30.7, "spin_polarisation_of_current_percent": -14}, "structure": {"cell": {"a": 3.295, "c": 15.786}, "sites": [["Ti", "2a", 0, 0, 0], ["Ti", "4e", 0, 0, 0.3976], ["Ag", "4e", 0, 0, 0.1992]], "relaxed_in": "r²SCAN", "starting_structure": "a calculated one from the Alexandria database"}, "ground_state": {"method": "r²SCAN", "program": "dft", "energy_above_hull_meV_per_atom": 46, "magnetic_order": "ferrimagnetic"}, "notes_on_the_results": {"notes": ["Those differ slightly, which adds to the error of any difference between the runs, and can by itself fail a check.", "The plasma frequency is 2.47 eV in the ab plane and 1.90 along c, with a root mean square of 2.30.", "The resistivity times λ is 20.0 × 10⁻¹⁶ Ω m² in the ab plane and 30.7 along c, with a harmonic mean of 22.6.", "The mean plasma frequency is 1.51 eV for the majority spin and 1.73 eV for the minority spin, which add in squares. In these sums the two spins have 0.49 and 0.24 states per eV and atom, with root-mean-square velocities of 1.74 and 2.85 × 10⁵ m/s. With one relaxation time, the current's spin polarisation is 14%, in favour of the minority spin."]}, "run_times": {"this_property": ["r²SCAN single point with band energies, 2 runs (10 atoms, 512 k-points, spin-polarised): 6.9 min (bands at 216 k-points) and 9.9 min (bands at 84 k-points) on 4 vCPUs (Intel Xeon Platinum 8488C).", "r²SCAN single point with band energies (10 atoms, 512 k-points, bands at 523 k-points, spin-polarised): 2.1 min on 16 vCPUs (Intel Xeon).", "BoltzTraP2, band interpolation and Boltzmann transport, 3 runs (10 atoms, 17 bands): from 8 s (523 irreducible k-points) to 10 s (216 irreducible k-points) on 4 vCPUs (Intel Xeon), summing to 27 s.", "r²SCAN single point with band energies, 2 runs (10 atoms, 512 k-points, bands at 320 k-points, spin-polarised): 12 to 14 min each on 4 vCPUs (Intel Xeon 6975P-C).", "Together these used 3.5 vCPU-hours."]}}